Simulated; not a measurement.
{"formula": "Ba2CrO5", "space_group": "C2/m", "property": "effective masses", "method": {"name": "r²SCAN without spin–orbit coupling or phonons, as the bare bands' conductivity masses, averaged over each edge's carriers at 300 K", "program": "The DFT code and BoltzTraP2 26.3.1"}, "notes": ["A carrier's mass is the harmonic mean over directions.", "The distance to the next band is the least at one k-point, among the states within 0.1 eV of the edge.", "Values are capped at 50 mₑ. A heavier mass is only rough, and the interpolation's noise can make it far too light.", "Coordinates of k are in the reciprocal axes of the conventional cell.", "The remaining notes are on the crystal's structure and ground state.", "The gap in r²SCAN is typically 20 to 30% too narrow, by our tests."], "caution": "Some of these results are doubtful; see the notes after them.", "values": {"electron_mass_mₑ": 11, "electron_masses_by_direction_mₑ": {"at 2° from c": 6.2, "along b": 15, "at 2° from the normal to the bc plane": 18}, "electron_density_of_states_mass_mₑ": 12, "effective_density_of_conduction_states_at_300_K_per_cm3": 1.1e+21, "conduction_bottom_at": "near k = (0, 0.59, 0)", "distance_to_the_next_conduction_band_eV": 0.0, "hole_mass_mₑ": 3.7, "hole_masses_by_direction_mₑ": {"along b": 1.5, "at 9° from c": 8.8, "at 9° from the normal to the bc plane": "over 50"}, "hole_density_of_states_mass_mₑ": 5.5, "effective_density_of_valence_states_at_300_K_per_cm3": 3.2e+20, "valence_top_at": "zone-boundary point k = (1, 0, −0.5)", "distance_to_the_next_valence_band_eV": 0.33}, "structure": {"cell": {"a": 14.453, "b": 5.946, "c": 7.532, "beta": 116.21}, "sites": [["Ba", "4i", 0.0142, 0, 0.2659], ["Ba", "4i", 0.3477, 0, 0.8836], ["Cr", "4i", 0.3315, 0, 0.3524], ["O", "4g", 0, 0.2473, 0], ["O", "4i", 0.2156, 0, 0.3413], ["O", "4i", 0.4156, 0, 0.5848], ["O", "8j", 0.1552, 0.2732, 0.7614]], "relaxed_in": "r²SCAN", "starting_structure": "a calculated one from the Open Quantum Materials Database"}, "ground_state": {"method": "r²SCAN", "program": "dft", "energy_above_hull_meV_per_atom": 8, "magnetic_order": "none"}, "notes_on_the_results": {"notes": ["Holes, whose edge lies at the zone-boundary point k = (1, 0, −0.5): 1.46 mₑ along b, 8.81 at 9° from c and 52 at 9° from the normal to the bc plane, with a harmonic mean of 3.67. Their density-of-states mass, with all bands and valleys, is 5.51 mₑ. At the edge's own wavevector, the next band lies 0.58 eV lower. Among the states within 0.1 eV of the edge, that vertical distance falls to about 0.33 eV.", "The gap of these bands, 1.33 eV, is well under HSE06's with spin–orbit coupling, 2.35, so their edges may be other states than the real ones, or have other shapes."], "on_the_method": {"known_error": "We have no test on bands as narrow as its electrons' and holes', whose masses depend strongly on the functional, and whose real carriers often hop as small polarons."}}, "run_times": {"this_property": ["r²SCAN single point with band energies, 4 runs (16 atoms, 36 k-points): from 11 s (bands at 60 k-points) to 18 s (bands at 287 k-points) on 16 vCPUs (AMD EPYC), summing to 62 s.", "r²SCAN single point with band energies (16 atoms, 36 k-points, bands at 1 k-point): 11 s on 4 vCPUs (AMD EPYC).", "BoltzTraP2, band interpolation and Boltzmann transport (16 atoms, 6 bands, 311 irreducible k-points): 4 s on 4 vCPUs (Intel Xeon).", "Together these used 18 vCPU-minutes."]}}